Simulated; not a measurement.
{"property": "hyperfine couplings of a paramagnetic defect, as ESR and ENDOR would see them", "host": "zinc-blende GaP", "formula": "GaP", "defect": "Re on a site of Ga", "symbol": "Re_Ga", "charge": -1, "spin_S": "1/2", "method": "Every coupling is calculated by DFT, and not measured, in the plane-wave PAW program VASP 6.6.1 (a patched build), with the tensors as in Szász, Hornos, Marsman and Gali (Phys. Rev. B 88, 075202). Each is under its method's name: the screened hybrid HSE06; DD-PBE0, an unscreened hybrid with a share of 1/ε∞ = 0.107 of exact exchange (with ε∞ from r²SCAN in our DFT code); the meta-GGA r²SCAN; or the GGA PBEsol. With less exact exchange a trapped carrier tends to spread further. The cell has 216 sites, on r²SCAN's lattice from our DFT code, with one mean-value k-point, a cutoff of 400 eV and the PAW files Ga_GW, P_GW and Re_pv. The starting structure and the spin came from an earlier search over sites, shapes and spins, in r²SCAN and HSE06 in our DFT code. HSE06 relaxed it at that spin, aiming at forces under 0.05 eV/Å. Each method was then made self-consistent at that one structure and spin, from HSE06's orbitals. To show the one k-point's error, which is probably smaller in the hybrids, PBEsol was also run on a 2×2×2 Monkhorst–Pack mesh. The contact term includes VASP's perturbative term for the core's polarisation at Re, which VASP finds with a GGA's potential in every method. It leaves out the frozen core's polarisation at Ga and P. No quadrupole coupling is given for Re and Ga, as the field gradient there depends too much on the PAW file or on spin–orbit coupling. The calculation is scalar-relativistic, with no spin–orbit coupling, and so has no g shift and no orbital term. It has no vibrations either. Nuclear spins, moments and abundances are from EasySpin's table, after Stone (IAEA INDC(NDS)-0658 and 0650).", "lab_check": "For transition-metal guests' own nuclei, the method missed its check against 28 measured couplings: HSE06's median error in a coupling's size was 39%, with 8 within 30%. DD-PBE0's was 39%, r²SCAN's 51% and PBEsol's 48%. Even the 16 d³ and d⁵ ions of V to Fe, which have little orbital moment, were all too small in size in HSE06, by 30 to 57%. The 5 d⁷ and d⁸ ions of Co, Ni and Cu, whose orbital term is left out, were all too large, by 15 to 216%. For nuclei other than transition-metal guests' own, the method passed its check against 73 measured couplings of 45 centres: HSE06's median error in a coupling's size was 7%, with 65 within 30%. DD-PBE0's was 7%, r²SCAN's 10% and PBEsol's 19%. HSE06's median error in 16 measured quadrupole couplings' sizes was 8%, and 58 of 71 centres had the point group of their source's model. Signs weren't checked, and many of the measured values were read from abstracts or from others' tables. Another 8 measured centres have no finished calculation.", "known_error": "In tests in HSE06 on a few centres, the largest coupling of the atom with the most spin changed by up to 7% in a cell twice as large (5 centres, in SiC, AlN, Si₃N₄ and HfO₂), by up to 3% with a higher cutoff and finer grids (9 centres), and by under 1% when relaxed further (10). In the first two of those tests, weaker couplings changed by up to 11% and 6%. All of those were at the Γ point. For five more centres in smaller cells of InGaZnO₄, In₂O₃ and ZnO, three of them at a mean-value point, the higher cutoff and finer grids changed none by over 4%. In narrower gaps the spin reaches further, and the errors are larger: for Se⁺ in Si, in PBEsol, 512 sites on a mesh changed the nearest Si's coupling by about 20%, and a weaker one by over a factor of two. Each PAW file was tested on a few small radicals or free ions, against all-electron X2C in PySCF in the same functional, with the coupling's operator by our own code. Each isotope below has VASP's error in a for the worst test with s-like spin, and for the worst with pure p or d spin, whose a comes from polarisation alone, where there was such a test. Those errors are percentages of the all-electron HSE06 value, and a positive one lies on the side away from zero. With p or d spin, much of r²SCAN's and PBEsol's difference from HSE06 in a is this error in the core's treatment, so b and the atoms' spins compare the functionals more fairly. The field gradients weren't tested in that way. Quadrupole couplings of B, Zn, Ga, Ge and In may be somewhat off. Searching 47 defects again, with three times the random moves, found a state that was over 0.1 eV lower at 5 of their 154 stable charges (3%), all in oxides.", "definitions": "Couplings are for H = S·A·I, with the state's whole spin S, and include the sign of the isotope's magnetic moment. The isotropic part a is the contact term. The axial part b is half of the dipolar principal value of largest size, so an axial tensor has a + 2b along its axis and a − b across it. At g = 2, 28.0 MHz splits a line by 1 mT. Vzz is the electric field gradient's principal value of largest size, and η is |Vxx − Vyy|/|Vzz|. In the methods other than HSE06, b and Vzz are from the principal values whose axes lie nearest to HSE06's. An atom's spin is the net spin, in electrons, of all the space that is nearer to it than to any other atom, so a vacancy's is shared among its neighbours. The parts by angular momentum are those within its PAW sphere, which misses much of a diffuse orbital and can take in some of a neighbour's. Places are in Å from the defect's middle. They and the axes are in the Cartesian frame of the primitive cell below. A small v is a vacancy.", "notes": ["Spin lies in the d shell of Re. Except in high-spin d⁵ and octahedral d³, the missing orbital term can change its couplings by up to a factor of three, or even their sign.", "No a is given for Re. ", "Re's b may be too large, through its PAW file."], "structure_in_HSE06": {"in_words": "One Re lies on a 4-fold site of Ga, with 4 P at 2.29 to 2.31 Å.", "atoms_as_element_x_y_z_spin": ["Re 0.00 0.00 0.00 0.47", "P -1.21 -1.37 1.38 0.04", "P 1.37 1.21 1.38 0.04", "P 1.38 -1.38 -1.21 0.04", "P -1.34 1.34 -1.33 0.06"]}, "spin_on_all_atoms_by_element": {"HSE06": {"Ga": 0.23, "P": 0.29, "Re": 0.47}, "DD-PBE0": {"Ga": 0.25, "P": 0.32, "Re": 0.43}, "r²SCAN": {"Ga": 0.24, "P": 0.33, "Re": 0.43}, "PBEsol": {"Ga": 0.28, "P": 0.36, "Re": 0.36}, "PBEsol on the mesh": {"Ga": 0.27, "P": 0.37, "Re": 0.36}}, "isotopes": {"¹⁸⁷Re": {"I": "5/2", "γ/2π_MHz/T": 9.817, "Q_barn": 2.07, "natural_abundance_percent": 62.6, "tests_on_radicals": {"with pure d spin": {"all_electron_a_in_HSE06_MHz": -1908, "VASP's_error_percent": {"HSE06": -3, "r²SCAN": 2, "PBEsol": 18}}}}, "⁶⁹Ga": {"I": "3/2", "γ/2π_MHz/T": 10.248, "Q_barn": 0.171, "natural_abundance_percent": 60.108, "tests_on_radicals": {"with s-like spin": {"all_electron_a_in_HSE06_MHz": 1783, "VASP's_error_percent": {"HSE06": 1, "r²SCAN": -4, "PBEsol": 1}}, "with pure p spin": {"all_electron_a_in_HSE06_MHz": -310, "VASP's_error_percent": {"HSE06": 6, "r²SCAN": 39, "PBEsol": 2}}, "VASP's_error_in_b_in_HSE06_percent": 3}}, "³¹P": {"I": "1/2", "γ/2π_MHz/T": 17.251, "natural_abundance_percent": 100.0, "tests_on_radicals": {"with s-like spin": {"all_electron_a_in_HSE06_MHz": 1159, "VASP's_error_percent": {"HSE06": 2, "r²SCAN": -4, "PBEsol": 3}}, "with pure p spin": {"all_electron_a_in_HSE06_MHz": 131, "VASP's_error_percent": {"HSE06": 14, "r²SCAN": -21, "PBEsol": 31}}, "VASP's_error_in_b_in_HSE06_percent": -1}}}, "about_the_shells": "No symmetry was imposed on the runs. The approximate point group has those of the crystal's operations that keep the nearby atoms within 0.07 Å (0.2 Å in a flexible network, if its bonds match), and the main spins and their couplings within 15%, in HSE06 or on a mesh if one was run. Spins and tensors are averaged over it, since the supercell and its k-point often have less symmetry than the defect. Where they split like nuclei by more than that, the group found is too low. A shell is the nuclei of one element that lie about as far from the defect's middle and whose principal values match within about 5% of the largest, by symmetry or by chance. Its values are their mean, and its place, neighbours and axis are those of one of them. Only the defect's own atoms, those with the most spin and the most strongly coupled are given, and none that lies nearly as close to the defect's image in the next cell. The values are for one frozen structure, whose spin can be gathered on fewer atoms than ESR finds. A real centre that hops or tunnels between like distortions shows their average, and one on another of the host's sites may differ.", "approximate_point_group": "C3v", "shells": [{"nucleus": "¹⁸⁷Re", "count": 1, "role": "the defect's own and the one with the most spin in HSE06", "place_Å": "0.00 0.00 0.00", "neighbours": "4 P at 2.29 to 2.31 Å", "spin_on_each_atom": {"HSE06": 0.474, "DD-PBE0": 0.426, "r²SCAN": 0.431, "PBEsol": 0.362, "PBEsol on the mesh": 0.365}, "spin_in_its_sphere_in_HSE06": {"s": 0.005, "p": 0.031, "d": 0.353}, "axial_b_MHz": {"HSE06": 211, "DD-PBE0": 197, "r²SCAN": 183, "PBEsol": 176, "PBEsol on the mesh": 171}, "axis_of_b_in_HSE06": "0.58 -0.58 0.58"}, {"nucleus": "⁶⁹Ga", "count": 3, "place_Å": "2.78 -2.78 0.05", "from_the_nearest_atom_with_the_most_spin_Å": 3.93, "neighbours": "4 P at 2.35 to 2.37 Å", "spin_on_each_atom": {"HSE06": 0.041, "DD-PBE0": 0.041, "r²SCAN": 0.04, "PBEsol": 0.04, "PBEsol on the mesh": 0.038}, "spin_in_its_sphere_in_HSE06": {"s": 0.018, "p": 0.015, "d": 0.005}, "isotropic_a_MHz": {"HSE06": 294, "DD-PBE0": 303, "r²SCAN": 302, "PBEsol": 297, "PBEsol on the mesh": 261}, "axial_b_MHz": {"HSE06": 7.92, "DD-PBE0": 7.3, "r²SCAN": 8.13, "PBEsol": 6.34, "PBEsol on the mesh": 6.37}, "principal_values_in_HSE06_MHz": [310, 288, 284], "axis_of_b_in_HSE06": "0.37 -0.37 0.85"}, {"nucleus": "³¹P", "count": 3, "place_Å": "4.16 1.30 4.16", "from_the_nearest_atom_with_the_most_spin_Å": 6.02, "neighbours": "4 Ga at 2.35 to 2.37 Å", "spin_on_each_atom": {"HSE06": 0.022, "DD-PBE0": 0.023, "r²SCAN": 0.025, "PBEsol": 0.024, "PBEsol on the mesh": 0.024}, "spin_in_its_sphere_in_HSE06": {"s": 0.004, "p": 0.009}, "isotropic_a_MHz": {"HSE06": 94.4, "DD-PBE0": 104, "r²SCAN": 107, "PBEsol": 118, "PBEsol on the mesh": 104}, "axial_b_MHz": {"HSE06": 6.02, "DD-PBE0": 6.17, "r²SCAN": 6.36, "PBEsol": 5.9, "PBEsol on the mesh": 6.43}, "principal_values_in_HSE06_MHz": [106, 88.8, 87.9], "axis_of_b_in_HSE06": "0.58 0.56 0.58"}, {"nucleus": "³¹P", "count": 3, "place_Å": "-4.05 4.05 -1.31", "from_the_nearest_atom_with_the_most_spin_Å": 5.87, "neighbours": "4 Ga at 2.35 to 2.36 Å", "spin_on_each_atom": {"HSE06": 0.007, "DD-PBE0": 0.008, "r²SCAN": 0.008, "PBEsol": 0.009, "PBEsol on the mesh": 0.01}, "spin_in_its_sphere_in_HSE06": {"s": 0.002, "p": 0.002}, "isotropic_a_MHz": {"HSE06": 49.1, "DD-PBE0": 54.9, "r²SCAN": 54.2, "PBEsol": 64.8, "PBEsol on the mesh": 52.8}, "axial_b_MHz": {"HSE06": 1.81, "DD-PBE0": 1.92, "r²SCAN": 1.91, "PBEsol": 2.07, "PBEsol on the mesh": 2.64}, "principal_values_in_HSE06_MHz": [52.8, 48.0, 46.7], "axis_of_b_in_HSE06": "0.48 -0.48 0.74"}, {"nucleus": "³¹P", "count": 3, "place_Å": "1.38 -1.38 -1.21", "from_the_nearest_atom_with_the_most_spin_Å": 2.29, "neighbours": "1 Re at 2.29 Å and 3 Ga at 2.35 to 2.37 Å", "spin_on_each_atom": {"HSE06": 0.036, "DD-PBE0": 0.038, "r²SCAN": 0.036, "PBEsol": 0.039, "PBEsol on the mesh": 0.041}, "spin_in_its_sphere_in_HSE06": {"s": -0.002, "p": -0.009, "d": 0.012}, "isotropic_a_MHz": {"HSE06": -41.9, "DD-PBE0": -31.7, "r²SCAN": -40.0, "PBEsol": -20.1, "PBEsol on the mesh": -16.7}, "axial_b_MHz": {"HSE06": -1.57, "DD-PBE0": -1.52, "r²SCAN": -1.43, "PBEsol": -1.55, "PBEsol on the mesh": -1.54}, "principal_values_in_HSE06_MHz": [-45.1, -40.4, -40.3], "axis_of_b_in_HSE06": "0.32 -0.32 0.89"}, {"nucleus": "⁶⁹Ga", "count": 6, "place_Å": "-2.63 -0.08 2.76", "from_the_nearest_atom_with_the_most_spin_Å": 3.81, "neighbours": "4 P at 2.37 Å", "spin_on_each_atom": {"HSE06": 0.006, "DD-PBE0": 0.006, "r²SCAN": 0.007, "PBEsol": 0.006, "PBEsol on the mesh": 0.007}, "spin_in_its_sphere_in_HSE06": {"s": 0.002, "p": 0.003}, "isotropic_a_MHz": {"HSE06": 35.1, "DD-PBE0": 35.7, "r²SCAN": 42.9, "PBEsol": 33.7, "PBEsol on the mesh": 37.0}, "axial_b_MHz": {"HSE06": 1.3, "DD-PBE0": 1.23, "r²SCAN": 1.47, "PBEsol": 1.13, "PBEsol on the mesh": 1.16}, "principal_values_in_HSE06_MHz": [37.7, 34.1, 33.5], "axis_of_b_in_HSE06": "-0.10 0.57 0.82"}, {"nucleus": "⁶⁹Ga", "count": 3, "place_Å": "5.51 -5.51 0.06", "from_the_nearest_atom_with_the_most_spin_Å": 7.8, "neighbours": "4 P at 2.35 to 2.36 Å", "spin_on_each_atom": {"HSE06": 0.005, "DD-PBE0": 0.006, "r²SCAN": 0.006, "PBEsol": 0.007, "PBEsol on the mesh": 0.006}, "spin_in_its_sphere_in_HSE06": {"s": 0.002, "p": 0.002, "d": 0.001}, "isotropic_a_MHz": {"HSE06": 26.0, "DD-PBE0": 29.2, "r²SCAN": 28.5, "PBEsol": 30.1, "PBEsol on the mesh": 24.8}, "axial_b_MHz": {"HSE06": 1.06, "DD-PBE0": 1.1, "r²SCAN": 1.22, "PBEsol": 1.13, "PBEsol on the mesh": 1.13}, "principal_values_in_HSE06_MHz": [28.1, 25.2, 24.7], "axis_of_b_in_HSE06": "0.29 -0.29 0.91"}, {"nucleus": "³¹P", "count": 1, "place_Å": "-1.34 1.34 -1.33", "from_the_nearest_atom_with_the_most_spin_Å": 2.31, "neighbours": "1 Re at 2.31 Å and 3 Ga at 2.35 Å", "spin_on_each_atom": {"HSE06": 0.058, "DD-PBE0": 0.062, "r²SCAN": 0.063, "PBEsol": 0.064, "PBEsol on the mesh": 0.066}, "spin_in_its_sphere_in_HSE06": {"p": 0.012, "d": 0.003}, "isotropic_a_MHz": {"PBEsol": 10.3, "PBEsol on the mesh": 4.45}, "axial_b_MHz": {"HSE06": 10.2, "DD-PBE0": 12.2, "r²SCAN": 12.5, "PBEsol": 13.6, "PBEsol on the mesh": 15.3}, "principal_values_in_HSE06_MHz": [27.6, -3.07, -3.07], "axis_of_b_in_HSE06": "0.58 -0.58 0.58"}], "agreement_between_methods": {"about": "Each is against HSE06. The overlap is 1 − Σ|s − s′|/Σ(|s| + |s′|) over all atoms, and is 1 where their spins are the same. The counts and the mean are over the shells above that have a principal value of 5 MHz or more in HSE06, and the mean is of the changes' sizes, in the principal value whose axis lies nearest to that of HSE06's largest.", "DD-PBE0": {"overlap_of_the_atoms'_spins": 0.95, "shells_with_the_same_sign_of_a": "7 of 7", "same_strongest_shell": true, "mean_change_in_the_largest_principal_value_percent": 11}, "r²SCAN": {"overlap_of_the_atoms'_spins": 0.95, "shells_with_the_same_sign_of_a": "7 of 7", "same_strongest_shell": true, "mean_change_in_the_largest_principal_value_percent": 16}, "PBEsol": {"overlap_of_the_atoms'_spins": 0.89, "shells_with_the_same_sign_of_a": "7 of 7", "same_strongest_shell": true, "mean_change_in_the_largest_principal_value_percent": 22}}, "host_crystal": {"space_group": "F-43m", "primitive_cell_Å": ["2.7260 -2.7260 0.0000", "-2.7260 0.0000 -2.7260", "2.7260 2.7260 0.0000"], "supercell_matrix": [[-3, -6, -3], [-3, 0, 3], [-3, 0, -3]], "nearest_image_Å": 16.4}, "run_times": ["a rough start in PBEsol or PBEsol+U, an HSE06 relaxation, and the couplings in HSE06 and then in the three other methods, and in PBEsol on a mesh, in VASP (216 atoms): 14,202 s on 32 vCPUs (Intel Xeon)."]}